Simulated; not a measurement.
{"property": "structure and energy of a dislocation's core", "host": "W", "host_structure": "bcc", "dislocation": "1/2⟨111⟩ edge dislocation", "burgers_vector": "1/2⟨111⟩, 2.73 Å long", "line": "⟨112⟩", "glide_plane": "{110}", "series": "The 1/2⟨111⟩ edge dislocation by host and by form, and the dislocations of W.", "cell": "A periodic cell of 609 atoms, 7.7 Å long along the line, has two straight dislocations of opposite sign. Each lies 24 Å from the nearest other, and the cell was strained to cancel its mean normal stresses across the line, which leaves shear stresses of up to 0.1 GPa.", "method": "Plane-wave PAW DFT, at 0 K, with no vibrations or spin–orbit coupling. Every run has a cutoff of 330 eV (the middle of its fade, and below the program's default for many elements), with the DFT code's larger frozen core for W, and Gaussian smearing of 0.25 eV. PBEsol relaxed the structures, at its own lattice. The values in r²SCAN and RPBE are single points on those, scaled to each one's own volume. Each supercell's energy follows the DFT code's search for lower electronic states, magnetic ones included. Forces are under 0.005 eV/Å on a 1×1×2 k-mesh that is shifted by a quarter step. The final energies are on eighteen shifted meshes, of 1×1×4 in PBEsol, r²SCAN and RPBE. Their mean stands for one with 3×3 points across the line, and four times as many along it as each has.", "search": "Classical potentials, fitted to other crystals of this sort or to this one, relaxed 60 starts from elasticity, some after heating. DFT relaxed 2 of their lowest results. Only neutral cells of this period were tried.", "definition": "Energies are for each Å of one dislocation, as the mean of the two. The excess is over the same atoms in the perfect crystal, and depends on this cell. The core's energy is that less the array's anisotropic elastic energy, such that a lone dipole of width d along x has 2 E_core + 2 K ln(d/b). So it depends on the choice of b as the core's radius. The excess volume is the cell's over the crystal's for the same atoms, at the crystal's length along the line. It includes the change that would cancel the final meshes' mean normal stresses across the line, by linear elasticity.", "known_errors": "Three cores were compared with electron micrographs, within a check that failed on semiconductors. r²SCAN makes Al's Lomer core compact, as seen. In PBEsol, Ti's prismatic edge is 7% too narrow, and the partials of Al's 60° dislocation are 24% too far apart (18–36% by other fits, with 30% allowed). Energies, bond lengths and all other cores, including every bcc one, are unchecked. In 24 cores of bcc metals, a cell with about a third fewer atoms changed the core's energy by 0.02 eV/Å (4%) on average. Those tests of size had coarser k-meshes. The structure and its widths are from the relaxation's coarse mesh. In 58 tests of r²SCAN, PBEsol and RPBE on small cells, these settings gave forces within 0.5% of those at 600 eV with the default cores.", "excess_energy_eV_per_ang": {"PBEsol": 2.161, "r²SCAN": 2.235, "RPBE": 2.045}, "agreement": "They span 0.190 eV/Å, or 9% of their mean size.", "in_PBEsol": {"core_energy_eV_per_ang": 0.738, "elastic_energy_eV_per_ang": 1.423, "prefactor_K_eV_per_ang": 0.818, "excess_volume_ang3_per_ang": 3.3, "crystal": {"lattice_ang": {"a": 3.155}, "stiffness_GPa": {"C11": 545, "C12": 210, "C44": 151}}}, "structure_in_PBEsol": {"about": "z is along the line, and y normal to {110}. The atoms nearest to a core are given as element, x, y and z in Å from its middle, and Löwdin charge in e (less the cell's mean).", "cell_ang": [[39.81, 0.0, 0.0], [0.48, 31.23, -2.58], [0.0, 0.0, 7.73]], "one of the two cores": {"atoms_unlike_the_crystal's_by_common_neighbour_analysis_in_7.73_ang_of_line": {"other": 12}, "least_and_greatest_Voronoi_volume_percent_over_the_crystal's": [-5.0, 16.7], "x_ang_at_which_the_edge_component's_slip_reaches_10_25_50_75_and_90_percent": [-6.3, -2.5, 0.0, 2.6, 6.4], "atoms": ["W 0.20 -0.63 5.16 -0.07", "W -0.61 -0.63 2.54 -0.06", "W 1.02 -0.62 0.05 -0.06", "W -1.45 -0.60 7.67 -0.05", "W -0.36 1.75 3.86 0.02", "W 1.87 -0.58 2.65 -0.05", "W 0.94 1.75 6.46 0.02", "W -1.50 1.76 1.26 0.01", "W -2.29 -0.55 5.07 -0.04", "W 1.99 1.77 1.33 0.01", "W 2.70 -0.53 5.23 -0.03", "W 0.21 -2.87 1.29 -0.01", "W -0.66 -2.87 6.43 -0.01", "W 1.08 -2.86 3.87 -0.01", "W -2.49 1.79 6.40 0.01", "W -3.13 -0.49 2.50 -0.02", "W -1.53 -2.85 3.85 -0.01", "W 1.95 -2.83 6.46 -0.01", "W 2.97 1.80 3.90 0.01", "W 3.54 -0.46 0.06 -0.02", "W -2.40 -2.81 1.27 -0.01", "W -0.25 3.85 0.00 -0.02", "W 0.73 3.86 2.57 -0.02", "W -3.47 1.84 3.83 0.01", "W 2.82 -2.79 1.31 -0.01", "W -3.98 -0.43 7.67 -0.01", "W -1.25 3.89 5.16 -0.01", "W 1.74 3.90 5.14 0.00", "W -3.26 -2.77 6.42 0.00", "W 3.95 1.85 6.47 0.01", "W 4.40 -0.40 2.62 -0.01", "W -2.25 3.93 2.58 0.01", "W 3.69 -2.74 3.88 0.00", "W 2.74 3.95 0.00 0.01", "W -4.44 1.88 1.26 0.01", "W -4.84 -0.37 5.11 -0.01", "W -4.13 -2.71 3.84 0.00", "W 0.21 -5.09 5.15 -0.01", "W -0.67 -5.09 2.57 -0.01", "W -3.24 3.99 7.72 0.01"]}}, "run_times": ["PBEsol relaxations of a clean dipole's atoms and cell, in the DFT code, 2 runs (609 atoms): 241 to 375 s each on one H200.", "PBEsol single point of a clean dipole, with a search for lower electronic states, in the DFT code, 18 runs (609 atoms): 97 to 109 s each on one H100.", "r²SCAN single point of a clean dipole, with a search for lower electronic states, in the DFT code, 18 runs (609 atoms): 209 to 225 s each on one H100.", "RPBE single point of a clean dipole, with a search for lower electronic states, in the DFT code, 18 runs (609 atoms): 99 to 117 s each on one H100."]}